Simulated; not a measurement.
{"formula": "Nb3Ir", "space_group": "Pm-3n", "property": "surface energy and work function", "of": {"face": "(1 1 1)", "termination": "half a plane of Ir, with 3 Nb at 0.74 Å beneath it as cut"}, "method": {"name": "r²SCAN on a slab", "program": "dft", "known_error": "In our r²SCAN tests, work functions were 0.2 eV too low on average and up to 0.7 (37 faces of 16 crystals), and five elements' mean surface energies within 21% of measurement; compounds' are untested."}, "notes": ["The surface stress is rough: in our test on one face of a metal, it went from 0.8 to 1.9 N/m with the mesh and the thickness.", "The cut leaves half of one plane on each side, and a face that ends in a whole plane can have very different values.", "The cut breaks 32.7 Nb–Nb (2.57 to 3.15 Å) and 26.1 Nb–Ir (2.88 Å) bonds per nm², for the two new faces together.", "The slab is bare and stoichiometric. A learned potential (PET-OMat) chose its cut and starting positions, from which r²SCAN relaxed it. A reconstruction may have been missed, and no other thickness was tried.", "The values leave out spin–orbit coupling."], "structure": {"cell": {"a": 5.149}, "sites": [["Nb", "6c", 0.25, 0, 0.5], ["Ir", "2a", 0, 0, 0]], "relaxed_in": "r²SCAN", "starting_structure": "a measured one from the Crystallography Open Database", "slab": {"atoms": 64, "thickness_A": 11.9, "surface_cell": {"a": 7.28, "b": 12.61, "gamma": 90.0}}}, "values": {"surface_energy_J_per_m2": 2.86, "work_function_eV": 3.81, "tensile_surface_stress_averaged_over_directions_N_per_m": 3.1, "outer_atoms_move_out_from_slab_middle_A": {"Ir": -0.42}}, "ground_state": {"method": "r²SCAN", "program": "dft", "energy_above_hull_meV_per_atom": 0, "magnetic_order": "none"}, "notes_on_the_results": {"notes": ["Another cut of this face gives 2.87 J/m², as the mean of its two sides."]}, "run_times": {"this_property": ["The learned potential PET-OMat, first guess at the structure, which DFT may not use (8 atoms): 9 s on 4 vCPUs (AMD EPYC).", "The learned potential PET-OMat, screening and relaxations of candidate slabs, 3 runs (at most 112 atoms): from 30 s (1 face) to 84 s (8 faces) on 16 vCPUs (Intel Xeon), summing to 2.4 min.", "r²SCAN relaxation in a fixed cell, 7 runs (cell with vacuum): from 2.3 min (32 atoms, 25 k-points, 6 steps) to 16 min (64 atoms, 15 k-points, 7 steps) on 16 vCPUs, summing to 52 min.", "r²SCAN single point, 11 runs: from 18 s (16 atoms, 832 k-points) to 6.1 min (64 atoms, 40 k-points, cell with vacuum) on 16 vCPUs, summing to 20 min.", "r²SCAN single point, 3 runs (8 atoms): from 21 s (1,573 k-points) to 60 s (1,408 k-points) on 4 vCPUs (AMD EPYC), summing to 2.1 min.", "Together these used 20 vCPU-hours.", "These runs were for 7 cuts of its faces together."]}}